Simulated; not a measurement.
{"formula": "Ba2ZnMoO6", "space_group": "Fm-3m", "property": "large polarons", "method": {"name": "r²SCAN, by Fröhlich's model and Feynman's solution of it, from the band masses, the Born charges and the vibrations at Γ", "program": "dft", "known_error": "In our tests on six simple semiconductors and halides, the electrons' coupling lay within 20% of the value that follows from measurements in five (listed by Devreese, arXiv:cond-mat/0004497) and was half of it in CuCl (whose measured phonon we took from memory), and holes, edges of d or f bands and compounds of Pb, Bi or Po weren't tested."}, "notes": ["Masses are in electron masses, at the polar phonons' energy from each band edge, and α is the Fröhlich coupling. The model leaves out short-range forces, which can trap a carrier whatever its α.", "Here k is in the reciprocal vectors of the cell that is given.", "The remaining notes are on the crystal's structure and ground state.", "The gap in r²SCAN is typically 20 to 30% too narrow, by our tests."], "structure": {"cell": {"a": 8.111}, "sites": [["Ba", "8c", 0.25, 0.25, 0.25], ["Zn", "4a", 0, 0, 0], ["Mo", "4b", 0.5, 0.5, 0.5], ["O", "24e", 0.2626, 0, 0]], "relaxed_in": "r²SCAN", "starting_structure": "a calculated one from the Materials Cloud three-dimensional crystals database, as copied in the data set Massive Atomic Diversity"}, "values": {"electron_frohlich_coupling": 3.35, "electron_polaron_binding_meV": 228, "electron_polaron_mass_m_e": 3.6, "hole_frohlich_coupling": 3.0, "hole_polaron_binding_meV": 203, "hole_polaron_mass_m_e": null, "mean_longitudinal_polar_phonon_meV": 65}, "ground_state": {"method": "r²SCAN", "program": "dft", "energy_above_hull_meV_per_atom": 0, "magnetic_order": "none"}, "notes_on_the_results": {"notes": ["ε∞ is 4.93 and ε₀ is 38.6, and 1/ε∞ − 1/ε₀, as a mean over directions, is 0.177. The longitudinal polar modes that screen most lie between 30 and 87 meV.", "Electrons, at X: the conductivity mass is 1.6, and α uses ⟨√m⟩² = 1.6. Summed over the polar modes, α is 3.35, and with a mean phonon of 65 meV the length √(ħ/2mω) is 6.0 Å. The polaron is bound by 228 meV, and its mass is 3.6. So heavy a carrier, with so short a length, may really be a small polaron, which this model doesn't describe.", "Holes, at a point near k = (0.45, 0.45, 0.04): the conductivity mass is 1.0, and α uses ⟨√m⟩² = 1.3. Summed over the polar modes, α is 3.00, and with a mean phonon of 65 meV the length √(ħ/2mω) is 6.7 Å. The polaron is bound by 203 meV, and its mass is 2.7. With the band's anisotropy, the coupling adds to the polaron's mass, to first order, as α = 4.29 would in a round band. By direction and band, the masses run from about 0.50 to 21 or more, so one mass stands for them only roughly. The band is no ellipsoid, and by a rough estimate its warping could change the polaron's mass by over a fifth. So the polaron's mass counts as no value. Another valley at Γ, 0.08 eV further from the gap, is left out.", "Each band within 0.12 eV of an edge is calculated out to 0.4 Å⁻¹ from it, and interpolated smoothly between the calculated directions. The conductivity mass is from the carriers' mean squared speed in those bands, by Boltzmann's weights. Their kT is set to two fifths of the phonons' energy, so that a parabolic band's current would be carried at that energy.", "For the coupling and the range of masses, a band is taken as a parabola in each direction, which understates α and the polaron's mass where it flattens further out. Where it doesn't reach the phonons' energy, the parabola is fitted where it comes nearest to that, and is rough. In the coupling, a split-off band counts by its Boltzmann factor at 300 K, or is left out if it's over 0.04 eV away and flat in some direction. A polaron's mass is the conductivity mass times the factor that Feynman's whole solution gives for the ellipsoid that best fits its band."]}, "run_times": {"this_property": ["r²SCAN DFPT Γ-point phonons, permittivity and Born charges with their ground state (10 atoms, 5×5×5 k-mesh, 6×6×6 k-mesh for the field's response in a reduced basis): 3.1 min on 4 vCPUs (Intel Xeon 6975P-C).", "r²SCAN single point with band energies, 6 runs (10 atoms, 4×4×4 k-mesh): from 2 s (bands at 2 k-points) to 33 s (bands at 204 k-points) on 4 vCPUs, summing to 47 s.", "r²SCAN single point with band energies (10 atoms, 4×4×4 k-mesh, bands at 204 k-points): 9 s on 16 vCPUs (AMD EPYC).", "Together these used 18 vCPU-minutes."]}}